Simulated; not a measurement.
{"formula": "KLiYF5", "space_group": "P2_1/c", "property": "point defect", "of": {"defect": "Ba on K's site"}, "method": {"name": "HSE06 supercell at one k-point, with the atoms held where r²SCAN left them after a search in PBEsol, and corrected for its size", "program": "VASP 6.6.1, with our DFT code for the band gap and the permittivities, and pydefect 0.10.1 for the correction"}, "notes": ["Charges from +1 to −1 were calculated, in a supercell of 96 atoms whose images lie 10.6 Å apart. There, at one mean-value k-point, away from Γ, VASP relaxed twelve defect structures with PBEsol, and then, with r²SCAN, the best at each charge that the defect held. A relaxation stops, often at its first step in the second functional, once it is predicted to gain under 4 meV more in the first or 8 meV in the second, and that gain is counted. One that runs out of steps may have up to 50 meV left. The size correction (after Kumagai and Oba) uses a static permittivity of 6.5 to 6.7 by axis.", "Only the nearest neighbours are listed, so longer bonds may be left out.", "The remaining notes are on the crystal's structure and ground state.", "The gap of a halide in r²SCAN is typically 25 to 35% too narrow, by our tests."], "caution": "Some of these results are doubtful; see the notes after them.", "structure": {"cell": {"a": 6.447, "b": 11.697, "c": 6.269, "beta": 113.58}, "sites": [["K", "4e", 0.0551, 0.1508, 0.0408], ["Li", "4e", 0.4394, 0.745, 0.5391], ["Y", "4e", 0.3176, 0.5026, 0.18], ["F", "4e", 0.044, 0.5095, 0.8249], ["F", "4e", 0.276, 0.6966, 0.2218], ["F", "4e", 0.2908, 0.175, 0.7834], ["F", "4e", 0.3345, 0.5331, 0.549], ["F", "4e", 0.4619, 0.1058, 0.4627]], "relaxed_in": "r²SCAN", "starting_structure": "a measured one from the Crystallography Open Database"}, "values": {"host_band_gap_eV": 9.56, "stable_charges": [1, 0, -1], "transition_levels": [{"charges": "+1/0", "above_valence_band_eV": 8.83, "below_conduction_band_eV": 0.74}, {"charges": "0/-1", "above_valence_band_eV": 9.26, "below_conduction_band_eV": 0.3}]}, "ground_state": {"method": "r²SCAN", "program": "our DFT code", "energy_above_hull_meV_per_atom": 0, "magnetic_order": "none"}, "notes_on_the_results": {"notes": ["VASP then ran HSE06 on three of the defect's structures and on the perfect cell, with the atoms held. Those are the states that were stable in r²SCAN or might become so, and the hybrid hasn't tested any other charge. The valence-band top is the perfect cell's highest level, moved by r²SCAN's step from its k-point to the true top, and the gap of 9.6 eV is HSE06's by our DFT code.", "As the Fermi level rises through the gap, the defect's charge goes from +1 to 0, then −1. (+1/0) lies 8.83 eV above the valence-band top and 0.74 eV below the conduction-band bottom. (0/−1) lies 9.26 eV above the valence-band top and 0.30 eV below the conduction-band bottom.", "Counting from the valence-band top, the study from r²SCAN's energies, in the same gap, has (+1/0) at 8.70 eV; (0/−1) at 9.25 eV.", "At a charge of +1, it has 9 F at 2.60 to 2.96 Å, where K had 9 F at 2.61 to 3.10 Å. At a charge of 0, with one unpaired electron and 74% of the atoms' spin on two Y and one Ba, it has 9 F at 2.63 to 3.10 Å, where K had 9 F at 2.61 to 3.10 Å. At a charge of −1, it has 8 F at 2.63 to 2.82 Å, where K had 9 F at 2.61 to 3.10 Å (of which 1 F is now 3.87 Å away), and one F atom has moved 1.4 Å away from the defect's site.", "In the study in r²SCAN, the last electron at a charge of −1 is bound hardly more deeply, if at all, than one that traps itself in the perfect crystal, which gains 0.84 eV with its self-interaction avoided. So it may belong or pass to the host, and that charge may not be stable. HSE06 often makes so wide a gap too narrow, by a few tenths of an eV or, in the widest, by over 2 eV, so levels may lie further from one edge or both than is given, and one just inside the true gap may be missed."], "on_the_method": {"known_error": "Twenty donors' levels were 0.13 eV from measured ones on average, but the eight deeper than 0.1 eV were 0.3 off and the worst 1.2."}}, "run_times": {"this_property": ["Our DFT code, r²SCAN single point (32 atoms, 24 k-points): 24 s on 4 vCPUs (Intel Xeon).", "Our DFT code, HSE06 single point with band energies (32 atoms, 12 k-points, bands at 3 k-points): 2.0 min on 16 vCPUs (Intel Xeon).", "Our DFT code, r²SCAN single point with band energies (32 atoms, 48 k-points, bands at 4 k-points): 14 s on 16 vCPUs (Intel Xeon).", "Our DFT code, r²SCAN DFPT Γ-point phonons, permittivity and Born charges with their ground state (32 atoms, 24 k-points, further k-points of its own for the field's response): 87 s on 16 vCPUs (AMD EPYC).", "pydefect, finite-size charge corrections, 13 runs: 2 s each on 4 vCPUs (AMD EPYC), summing to 26 s.", "Its runs, timed or not, include those on the perfect crystal, and the semilocal search for the defect's structures."]}}